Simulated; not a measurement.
{"formula": "CrHf3Se8", "space_group": "R-3m", "property": "lattice thermal conductivity", "of": {"temperature_K": 600}, "method": {"name": "the phonons' Boltzmann equation with three-phonon, four-phonon and isotope scattering but none by electrons or spins, and wave-like tunnelling between branches, on forces from r²SCAN+rVV10", "program": "The DFT code, phono3py 4.13 and FourPhonon 1.3, with our own scripts for the force constants", "known_error": "In our test on six metals, against the lattice's part in published calculations that have the electrons' scattering, three came within 15% and three were about 2 to 4 times too high, and four carbides and nitrides that we checked for their high values were 4 to 9 times too high."}, "notes": ["The crystal is taken as perfectly ordered, and any mixing of its elements on one kind of site, as in a solid solution, would usually lower the conductivity, and greatly if their masses differ widely.", "The conductivity is a mean over directions, for the perfect lattice as it is at 0 K, whether or not that survives to this temperature.", "The force constants were fitted to the forces in 46 randomly displaced supercells, without the long-range forces of Born charges, which need a gap.", "Across weak bonds the value is the least sure: in three layered crystals, other random supercells moved it by 11 to 24%, and the ratio of the best direction to the worst by up to 37%.", "The forces are those of the antiferromagnetic state that was calculated, at 0 K. Heat that the spins carry is left out, and so is their scattering of phonons. That scattering would lower the lattice's part, above all where the spins are disordered.", "The strongest bonds set the cubic forces' share, which says little of a loosely held atom.", "The carriers' medians are weighted by the heat that each mode carries, and that of the free path needn't be the product of the other two. These medians follow whichever modes still carry the heat, so more scattering can raise them.", "The carriers' speed along a direction is only its part that way, and the figures that name no direction are of the mean.", "Branches are counted from the lowest at each wavevector.", "The phonons' mesh has 729 wavevectors, and a listed mode's share of the heat is that of all its equivalent wavevectors together. The modes nearest Γ also stand for the longer waves that the mesh misses, so their shares, and those of the lowest frequencies, depend on the mesh.", "Tunnelling between branches is in the conductivity, and is left out of the shares of the heat and of the medians.", "An element's sites are numbered in the order in which the structure lists them.", "The heat capacity and the diffusivity too are the vibrations' alone.", "The supercells' electrons are smeared by 0.2 eV, which weakens any anomaly that comes from the Fermi surface.", "Wavevectors q are in the reciprocal axes of the conventional cell.", "The values leave out spin–orbit coupling.", "The remaining notes are on the crystal's structure and ground state.", "Without a U, r²SCAN+rVV10 can turn an insulating sulfide or selenide with moments into a metal, as r²SCAN did GaV₄S₈ in our tests, though most such metals had no gap in HSE06 either.", "r²SCAN+rVV10 can give a metal moments that are too large, or that the real one lacks, and can choose the wrong order."], "caution": "Some of these results are doubtful; see the notes after them.", "structure": {"cell": {"a": 7.361, "c": 18.88}, "sites": [["Cr", "3a", 0, 0, 0], ["Hf", "9e", 0.5, 0, 0], ["Se", "6c", 0, 0, 0.2487], ["Se", "18h", 0.1612, 0.8388, 0.0815]], "relaxed_in": "r²SCAN+rVV10", "starting_structure": "a calculated one from the Alexandria database"}, "values": {"conductivity_W_per_m_K": 2.6, "conductivity_by_axis_W_per_m_K": {"a": 3.5, "b": 3.5, "c": 0.75}, "isotopically_pure_conductivity_W_per_m_K": 2.6, "conductivity_in_100_nm_grains_W_per_m_K": 1.8, "conductivity_by_axis_within_one_100_nm_grain_W_per_m_K": {"a": 2.4, "b": 2.4, "c": 0.51}, "frequency_below_which_heat_is_carried_in_100_nm_grains_cm-1": {"50%": 37, "90%": 75}, "percent_of_heat_by_the_lowest_three_branches_in_100_nm_grains": 74, "lattice_thermal_diffusivity_mm2_per_s": 1.5, "isochoric_heat_capacity_MJ_per_m3_K": 1.66, "heat_carriers": {"median_free_path_nm": 39, "median_speed_km_per_s": 2.1, "median_lifetime_ps": 15, "percent_of_heat_capacity_that_carries_half_the_heat": 1.1}, "heat_carriers_along_the_best_direction": {"median_speed_km_per_s": 1.9, "median_lifetime_ps": 14, "percent_of_heat_capacity_that_carries_half_the_heat": 0.69}, "heat_carriers_along_the_worst_direction": {"median_speed_km_per_s": 1.2, "median_lifetime_ps": 19, "percent_of_heat_capacity_that_carries_half_the_heat": 0.26}, "frequency_below_which_heat_is_carried_cm-1": {"50%": 28, "90%": 71}, "percent_of_heat_by_frequency_cm-1": {"0 to 20": 17, "20 to 30": 34, "30 to 40": 17, "40 to 50": 11, "50 to 60": 5, "60 to 70": 3, "70 to 80": 6, "80 to 90": 1, "over 90": 4}, "percent_of_heat_by_branch": {"1": 24, "2": 25, "3": 32, "4": 4, "5": 1, "6": 9, "7 to 36": 6}, "modes_that_carry_the_most_heat": [{"branch": 3, "at": "q = (1/9, 0, 0)", "equivalent_wavevectors": 6, "frequency_cm-1": 22, "speed_km_per_s": 3.8, "lifetime_ps": 50, "percent_of_heat": 5.8}, {"branch": 3, "at": "q = (0, 1/9, 1/3)", "equivalent_wavevectors": 6, "frequency_cm-1": 23, "speed_km_per_s": 3.5, "lifetime_ps": 42, "percent_of_heat": 4.0}, {"branch": 3, "at": "q = (1/9, 0, 1/3)", "equivalent_wavevectors": 6, "frequency_cm-1": 23, "speed_km_per_s": 3.5, "lifetime_ps": 41, "percent_of_heat": 3.9}, {"branch": 3, "at": "q = (1/9, 1/9, 1/3)", "equivalent_wavevectors": 12, "frequency_cm-1": 38, "speed_km_per_s": 3.5, "lifetime_ps": 15, "percent_of_heat": 2.3}, {"branch": 2, "at": "q = (1/9, 0, 0)", "equivalent_wavevectors": 6, "frequency_cm-1": 14, "speed_km_per_s": 2.3, "lifetime_ps": 48, "percent_of_heat": 2.1}, {"branch": 2, "at": "q = (0, 1/9, 1/3)", "equivalent_wavevectors": 6, "frequency_cm-1": 15, "speed_km_per_s": 2.2, "lifetime_ps": 53, "percent_of_heat": 2.0}, {"branch": 2, "at": "q = (1/9, 0, 1/3)", "equivalent_wavevectors": 6, "frequency_cm-1": 14, "speed_km_per_s": 2.2, "lifetime_ps": 37, "percent_of_heat": 1.5}, {"branch": 3, "at": "q = (1/9, 1/9, 2/3)", "equivalent_wavevectors": 12, "frequency_cm-1": 39, "speed_km_per_s": 3.2, "lifetime_ps": 12, "percent_of_heat": 1.4}], "heat_capacity_weighted_anharmonic_linewidth_percent_of_frequency": 3.0, "cubic_forces_at_classical_thermal_displacements_percent_of_harmonic": 26, "four_phonon_percent_of_heat_carrying_phonons_scattering": 12, "tunnelling_percent_of_conductivity": 5}, "ground_state": {"method": "r²SCAN+rVV10", "program": "dft", "energy_above_hull_meV_per_atom": 50, "magnetic_order": "antiferromagnetic", "kind_of_order_is_decided_in_this_method": false}, "notes_on_the_results": {"notes": ["Its phonons live so long that scattering by electrons, which is left out, may well dominate. So the conductivity may be several times too high, and fall too fast with temperature.", "In r²SCAN+rVV10 the crystal has no gap, or one of under 0.1 eV. Heat that electrons carry, which is most of a good metal's, is left out, and so is their scattering of phonons. In our test, InAs, InSb and black phosphorus, whose calculated gaps are under 0.1 eV, came within 13% of their measured conductivities. Cu, TiC and θ-TaN came within 15% of the lattice's part in published calculations that have that scattering, but W was 4 times as high. Al was about 2 to 3.5 times as high as published even without it. TiN, HfN, TaC and NbC, which were checked for their high values, were 4 to 9 times as high as published lattice parts.", "The conductivity would be 17% higher without four-phonon scattering, and 11% lower in the relaxation-time approximation.", "Our own correction for the longest sound waves, which phono3py's mesh samples poorly, gives 10% of the conductivity.", "The grains' walls are taken to scatter every phonon. The conductivity in grains includes 0.14 W/(m K) of tunnelling, which was calculated again with the walls' scattering added to the modes' widths. The values by axis within one grain include tunnelling.", "Tunnelling isn't calculated again for the mean values without four-phonon scattering and with one isotope of each element, but is held at 0.14 W/(m K).", "By the fitted force constants, the lowest optical mode at Γ is 58 cm⁻¹, moving the atoms mostly perpendicular to c, with 82% of its kinetic energy on Hf and 18% on Se (18% on Se2); and the lowest mode of the waves that double the cell, at q = (0, 0, 3/2), is 14 cm⁻¹, moving the atoms mostly perpendicular to c, with 51% of its kinetic energy on Se (39% on Se2 and 12% on Se1) and 45% on Hf. Under 40 cm⁻¹ the fit can be off by tens of cm⁻¹, and can hide a weak instability. A mode can be low because its atoms are heavy, so these shares needn't show which atom is held most loosely.", "A separate calculation of its harmonic spectrum, by frozen waves, found no imaginary mode at its own wavevectors.", "The remaining notes are on the crystal's structure and ground state.", "The crystal's relaxation began in space group C2/m with 12 atoms in the primitive cell, and ended within 0.03 Å of the higher symmetry of space group R-3m.", "The magnetic order is undecided, since the lowest states are too close to rank with confidence.", "The ground state's Fermi level lies about 0.5 eV below a gap of about 0.7 eV, with 2 holes between them for every 24 atoms."]}, "run_times": {"this_property": ["Drawing of randomly displaced supercells: 1 s on 4 vCPUs (AMD EPYC).", "r²SCAN+rVV10 single point, 48 runs (spin-polarised): from 82 s (72 atoms, 2×2×2 k-mesh) to 21 min (120 atoms, 16 k-points) on 16 vCPUs, summing to 5.4 h.", "r²SCAN+rVV10 single point, 2 runs (120 atoms, 18 k-points, spin-polarised): 10 to 20 min each on 32 vCPUs (Intel Xeon).", "phono3py and FourPhonon, phonon Boltzmann transport with three-phonon scattering and randomly sampled four-phonon processes, after a fit of force constants to given forces (12 atoms, 729 three-phonon q-points): 3.1 min on 16 vCPUs (Intel Xeon).", "Together these used 104 vCPU-hours."]}}